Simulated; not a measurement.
{"formula": "Tl2NiPt3Se6", "space_group": "P-3m1", "property": "band gap", "method": {"name": "HSE06, without phonons or spin–orbit coupling, but for the values that name the coupling", "program": "dft", "known_error": "In our tests on eight compounds of Cr, Fe, Co or Ni without moments, HSE06's gap was always wider than the measured one, by 0.5 to 2.3 eV, about as much as it lay above plain r²SCAN's."}, "notes": ["HSE06's band edges were sought on its k-mesh, at points where the ground state's bands lie at or near their edges, and where its own levels pointed to a narrower gap. So a place that symmetry doesn't fix is usually taken from those bands, and is only rough.", "The change that spin–orbit coupling makes to the gap is from HSE06 made self-consistent with it.", "Coordinates of k are in the reciprocal axes of the conventional cell."], "caution": "Some of these results are doubtful; see the notes after them.", "values": {"band_gap_eV": 0.26, "gap_type": "indirect", "valence_top_at": "near k = (0, 0, 0.3)", "conduction_bottom_at": "near k = (0, 0.4, 0.08)", "least_direct_gap_eV": 0.4, "least_direct_gap_at": "near k = (0, 0.4, 0.08)", "band_gap_with_spin_orbit_eV": 0.18, "least_direct_gap_with_spin_orbit_eV": 0.33}, "structure": {"cell": {"a": 7.321, "c": 5.91}, "sites": [["Tl", "2d", "1/3", "2/3", 0.3567], ["Ni", "1a", 0, 0, 0], ["Pt", "3e", 0.5, 0, 0], ["Se", "6i", 0.1636, 0.8364, 0.7885]], "relaxed_in": "r²SCAN", "starting_structure": "a calculated one from the Open Quantum Materials Database"}, "ground_state": {"method": "r²SCAN", "program": "dft", "energy_above_hull_meV_per_atom": 8, "band_gap_eV": 0.1, "band_gap_with_spin_orbit_eV": 0.0, "magnetic_order": "none"}, "notes_on_the_results": {"notes": ["In so narrow a gap the coupling may have inverted the bands, which this calculation doesn't check."]}, "run_times": {"this_property": ["HSE06 single point with band energies, 10 runs (12 atoms): from 15 s (18 k-points, bands at 7 k-points) to 2.2 min (80 k-points, bands at 15 k-points) on 16 vCPUs, summing to 10 min.", "HSE06 single point, 3 runs (12 atoms): from 19 s (18 k-points) to 51 s (80 k-points) on 16 vCPUs (Intel Xeon), summing to 95 s.", "HSE06+SOC single point with band energies, 5 runs (12 atoms, 36 k-points): from 4.3 min (bands at 1 k-point) to 8.9 min (bands at 14 k-points) on 32 vCPUs (Intel Xeon), summing to 33 min.", "Together these used 20 vCPU-hours."]}}